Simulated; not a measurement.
{"title": "Selective deposition: binding and first reactions of aniline on bare WC(0001), ending in W", "notation": "A star marks what is bound to the surface.", "series": [{"series": "Selective deposition: aniline on each surface", "what_changes": "the surface"}, {"series": "Selective deposition: each inhibitor on bare WC(0001), ending in W", "what_changes": "the inhibitor"}], "method": {"slab": "The slab was cut from the bulk crystal, with 7 atomic layers, and W outermost on both sides. The lowest 3 are held at the bulk's places. For this record DFT relaxed all but the 36 held atoms of the slab's 84 (W₄₈C₃₆), in a periodic cell of 10.07 by 10.07 Å at 120° (0.88 nm²) that is 30 Å high.", "dft": "Plane-wave PAW DFT, with a cutoff of 510 eV (around which the plane waves fade out), a 3×3 mesh of k-points centred on Γ, Gaussian smearing of 0.2 eV and a dipole correction. Each gas is one molecule in a box, at the same cutoff. Structures were converged on r²SCAN+rVV10's own forces, to 0.03 eV/Å unless a doubt says otherwise, by our optimiser, in which a learned potential only chooses the next point. Each energy is then a single point with a search for lower electronic states, magnetic ones included. The values in optB88-vdW, rev-vdW-DF2 and RPBE are such single points on r²SCAN+rVV10's structures, and not those methods' own minima or saddles. RPBE has no dispersion term, so can put a state that dispersion binds, as it does a large adsorbed molecule, far too high.", "search_for_poses": "Poses of the whole molecule were proposed by the learned potential PET-MAD-S 1.6.0 and another learned potential, from 240 starts and by brief heating. DFT relaxed 3 of the lowest. The bound state is the lowest that stayed whole, of those and of the reactions' own starts, and a lower one may exist.", "search_for_reactions": "The sorts of reaction were chosen by rule, from the molecule's groups and the face's sites. Each was searched with the potential PET-MAD (PET-MAD-S 1.6, learned from r²SCAN without spin), with D3(BJ) added, from many docked starts at a few sites of each kind and from the lowest poses, by climbing from half-made bonds and by driving them. DFT followed the likeliest paths of the likeliest sorts, going by their tops and by how firmly their products are held. A product is its own path's, and a lower one may lie at another site. A saddle has a negative curvature in DFT, and was followed down on both sides. No barrier was searched for between the gas, the bound state and a path's own start. A lower path, or another reaction altogether, may exist.", "warnings": "The optimiser's points go through the program's interface for dynamics, which can warn of a trajectory's energy whenever the search jumps to an unrelated structure. A real change of electronic state at a given structure shows against its single point, and is then listed as a doubt.", "states": "All of these are r²SCAN+rVV10's, unless a key names another method. An atom's number is its place in the cell, and a bonded neighbour is any atom within about 1.3 times the sum of the covalent radii, which at a saddle can be a mere contact. Energies count from the surface before the step, with any arriving gas far away. An imaginary wavenumber is from DFT's curvature along a direction that the optimiser's model gave, so its size is a lower limit. Where a molecule has no bound empty level, its LUMO is a state of its box. A d band's centre is taken from 10 eV below the Fermi level to 5 eV above. The dipole is the whole cell's, and is positive where its positive end is on top. Lists of vibrations hold the other atoms still, and so can give a smaller imaginary one. Positions are those of the molecule and the atoms that hold it, with the vacuum along +z."}, "known_errors": ["This method's transition states missed our check against measurements: r²SCAN+rVV10 put 18 of 19, mostly of small molecules on silicon and metals, lower against the gas than experiments do, and was off by 0.38 eV on average (76% of their mean size, or 3.7 decades in a rate at 250 °C), and rev-vdW-DF2 by 0.30 eV (59%). A second check judged r²SCAN+rVV10's mean errors by pass marks that we fixed beforehand. Its measurements are mostly of small molecules, and its desorptions mostly of weakly bound ones, near 200 K. The 55 free-energy barriers to desorption from metals were 22% off, mostly too high, which passes, but is no better than guessing one value for all (rev-vdW-DF2 was 30% off, mostly too low, and misses). Without Au and Ag r²SCAN+rVV10's error is 32%, which would miss. The 31 on bare oxides and graphite were 18% off, which passes (rev-vdW-DF2 was 29% off, and misses). The 20 prefactors of desorption were 1.5 decades off, mostly too high, which only just passes, but is no better than guessing one value for all. The 16 free-energy barriers to a first reaction on metals were 26% off, mostly too low, which misses (rev-vdW-DF2 was 26% off, mostly too low, and misses). The 14 free-energy barriers to a layer's decomposition on metals were 51% off, mostly too high, which misses, and is no better than guessing one value for all (rev-vdW-DF2 was 50% off, and misses). The worst was four times too high, in a perfect layer that left its fragments no free site, and 3 more layers gave no value. The 10 chances that a precursor reacts at a collision were 4.2 decades off, too high in 8, which misses, and is no better than guessing one value for all (rev-vdW-DF2 was 4.0 decades off, too high in 8, and misses). About half of those references are our estimates from the dose that saturates a face, whereas the calculation is for its best site. The 12 chances that H₂ or CH₄ reacts at a collision with a metal were 1.6 decades off, too high in 12, which passes (rev-vdW-DF2 was 1.0 decades off, too high in 10, and passes). The 43 full layers' densities were 27% off, which misses. On metals the outcome was right for 42 of 43 molecules that react on heating, and 18 of 27 that leave whole, which misses. Another 5 of its slowest cases hadn't ended. No rate was checked for a precursor of Mo, Ru or Hf, on a native oxide, or for any precursor on a layer.", "In r²SCAN+rVV10, 39 bound states moved by 0.02 eV on average (1% of the binding), and by 0.2 eV at most. The tops of 34 fastest reactions moved by 0.11 eV (11% of the barrier): four were lower by 0.1 to 0.5 eV, and three were higher, the worst by 0.8 and 1.2 eV. Once a slower reaction's top fell by 0.5 eV, which made it the fastest. Both searches share their potentials and their rules for sites, so they can miss the same path.", "Outside the rates, energies are electronic ones, extrapolated to no smearing, with no zero-point, thermal or entropy terms and no spin–orbit coupling. They hold for this slab and coverage, and the slab's size wasn't varied for this case.", "The face is one ideal slab, without steps, defects or impurities other than any that its description names, and it carries one such molecule in each cell.", "These are calculated steps on ideal slabs, and no forecast of whether or where a film grows, even where the methods agree. A rule that we built on such steps called 22 of 50 published cases of selective deposition rightly (44%), where always saying “no selectivity” gets 25."], "binding": {"value": {"quantity": "adsorption energy, which is negative where it binds. With its sign turned it's the barrier to desorption, if none lies in the way of adsorption", "eV": {"r²SCAN+rVV10": -3.31, "optB88-vdW": -2.92, "rev-vdW-DF2": -3.13, "RPBE": -1.13}, "agreement": "The slab's 3 methods with dispersion agree on the sign, and span 0.39 eV, or 12% of r²SCAN+rVV10's value. RPBE, without dispersion, has the same sign as r²SCAN+rVV10."}, "relaxed_poses_above_the_lowest_in_r²SCAN+rVV10_eV": "0.00, 0.06, 1.06. These are the relaxations' own energies, before any search for a lower magnetic state.", "held_by": "7 bonds between its C and the face's W and 1 bond between its N and the face's W", "shortest_distances_Å": {"its C to the face's W": 2.21, "its N to the face's W": 2.29}, "its_most_stretched_bond": "C–C, by 5%", "states": {"the surface alone": {"bonded_neighbours_Å": {"W76": "C72 2.16, C61 2.16, C64 2.16", "W77": "C65 2.16, C61 2.16, C62 2.16"}, "bader_charges_e": {"W76": 0.72, "W77": 0.72}, "work_function_eV": 5.17, "d_band_centres_from_the_fermi_level_eV": {"W76": -0.37, "W77": -0.37}, "dipole_e_Å": -0.01}, "the free molecule": {"bonded_neighbours_Å": {"N85": "H92 1.01, H93 1.01, C86 1.39", "C87": "H94 1.08, C88 1.39, C86 1.40", "C89": "H96 1.08, C90 1.39, C88 1.39"}, "bader_charges_e": {"N85": -1.15, "C87": -0.02, "C89": -0.02}, "homo_lumo_gap_eV": {"r²SCAN+rVV10": 4.29}}, "the bound molecule": {"bonded_neighbours_Å": {"W76": "C64 2.16, C72 2.18, C61 2.21, C87 2.23, C88 2.59", "W77": "C65 2.19, C62 2.19, C61 2.21, C89 2.21, C88 2.62, C90 2.62", "N85": "H92 1.01, H93 1.01, C86 1.43, W84 2.29", "C87": "H94 1.08, C86 1.43, C88 1.45, W76 2.23", "C89": "H96 1.08, C88 1.44, C90 1.44, W77 2.21"}, "bader_charges_e": {"W76": 0.99, "W77": 1.01, "N85": -1.17, "C87": -0.21, "C89": -0.21, "sum over the atoms from the gas": -1.01}, "work_function_eV": 3.55, "dipole_e_Å": 0.78}}, "vibrations": {"method": "r²SCAN+rVV10, harmonic, with imaginary wavenumbers written as negative", "moving_atoms": "C6H7N", "zero_point_energy_less_the_reactants_eV": -0.05, "wavenumbers_per_cm": [3557, 3461, 3167, 3157, 3156, 3035, 3033, 1610, 1449, 1429, 1379, 1373, 1336, 1283, 1187, 1129, 1099, 1083, 998, 962, 918, 914, 892, 869, 759, 694, 642, 630, 584, 584, 558, 523, 497, 497, 430, 376, 268, 263, 240, 165, 151, 113]}, "positions_Å": "C61 -0.84 4.36 13.15; C62 -0.83 7.26 13.11; C64 1.68 2.90 13.09; C65 1.67 5.82 13.11; C72 -0.85 1.45 13.12; W73 -2.58 4.39 14.51; W76 0.05 2.87 14.51; W77 0.02 5.84 14.54; W84 -2.52 1.45 14.52; N85 -2.29 1.84 16.76; C86 -1.58 3.08 16.64; C87 -0.15 3.05 16.72; C88 0.56 4.31 16.60; C89 -0.14 5.57 16.73; C90 -1.58 5.55 16.60; C91 -2.32 4.30 16.72; H92 -3.19 1.95 17.21; H93 -1.75 1.12 17.21; H94 0.34 2.20 17.19; H95 1.60 4.30 16.92; H96 0.34 6.40 17.22; H97 -2.11 6.45 16.92; H98 -3.30 4.30 17.19"}, "reactions": [{"sort": "scission of its N–H bond", "equation": "aniline → NHPh* + H*, by N–H scission", "reacting_bonds": {"where_the_path's_search_began": "over one W atom", "bonds_to_break": ["N85–H93"], "pairs_that_the_search_drew_together": ["H93–W84", "N85–W84"]}, "outcome": "One saddle was found on the path.", "values": [{"quantity": "barrier, from the bound molecule to the highest saddle", "eV": {"r²SCAN+rVV10": 0.98, "optB88-vdW": 0.94, "rev-vdW-DF2": 0.92, "RPBE": 0.92}, "agreement": "The slab's 3 methods with dispersion span 0.06 eV, or 6% of r²SCAN+rVV10's value."}, {"quantity": "energy of the highest saddle, from the reactants apart", "eV": {"r²SCAN+rVV10": -2.33, "optB88-vdW": -1.98, "rev-vdW-DF2": -2.21, "RPBE": -0.21}, "agreement": "The slab's 3 methods with dispersion agree on the sign, and span 0.35 eV, or 15% of r²SCAN+rVV10's value. RPBE, without dispersion, has the same sign as r²SCAN+rVV10."}, {"quantity": "reaction energy with all the products on the surface, from the reactants apart", "eV": {"r²SCAN+rVV10": -3.46, "optB88-vdW": -3.08, "rev-vdW-DF2": -3.25, "RPBE": -1.22}, "agreement": "The slab's 3 methods with dispersion agree on the sign, and span 0.38 eV, or 11% of r²SCAN+rVV10's value. RPBE, without dispersion, has the same sign as r²SCAN+rVV10."}], "states": [{"state": "the path's start", "is": "a minimum", "energy_eV": -3.31, "lengths_Å": {"N85–H93": 1.01, "H93–W84": 2.82, "N85–W84": 2.29}, "bonded_neighbours_Å": {"W84": "C69 2.17, C72 2.19, C70 2.19, N85 2.29", "N85": "H93 1.01, H92 1.01, C86 1.43, W84 2.29", "H93": "N85 1.01"}, "bader_charges_e": {"W84": 0.95, "N85": -1.17, "H93": 0.41, "sum over the atoms from the gas": -1.01}, "work_function_eV": 3.55, "dipole_e_Å": 0.78, "other_bonds_since_the_reactants": "W73–C90, W73–C91, W76–C86, W76–C87, W76–C88, W77–C88, W77–C89 and W77–C90 formed"}, {"state": "the saddle", "is": "a saddle", "energy_eV": -2.33, "lengths_Å": {"N85–H93": 1.42, "H93–W84": 1.95, "N85–W84": 2.28}, "imaginary_wavenumber_per_cm": 1421, "bonded_neighbours_Å": {"W84": "H93 1.95, C69 2.17, C72 2.19, C70 2.19, N85 2.28", "N85": "H92 1.01, C86 1.38, W84 2.28", "H93": "W84 1.95"}, "bader_charges_e": {"W84": 1.0, "N85": -1.2, "H93": 0.0, "sum over the atoms from the gas": -1.27}, "work_function_eV": 4.07, "dipole_e_Å": 0.52, "other_bonds_since_the_reactants": "W73–C90, W73–C91, W76–C87, W76–C88, W77–C88 and W77–C89 formed"}, {"state": "the path's end", "is": "a minimum", "energy_eV": -3.46, "lengths_Å": {"N85–H93": 2.46, "H93–W84": 1.97, "N85–W84": 2.17}, "bonded_neighbours_Å": {"W84": "H93 1.97, N85 2.17, C70 2.21, C69 2.22, C72 2.22", "N85": "H92 1.02, C86 1.37, W84 2.17", "H93": "W80 1.91, W75 1.94, W84 1.97"}, "bader_charges_e": {"W84": 1.21, "N85": -1.19, "H93": -0.54, "sum over the atoms from the gas": -1.82}, "work_function_eV": 4.19, "dipole_e_Å": 0.47, "other_bonds_since_the_reactants": "W73–C90, W73–C91, W75–H93, W76–C87, W76–C88, W77–C89, W77–C90 and W80–H93 formed"}], "vibrations_at_its_top": {"method": "r²SCAN+rVV10, harmonic, with imaginary wavenumbers written as negative", "moving_atoms": "C6H7N", "zero_point_energy_less_the_reactants_eV": -0.27, "wavenumbers_per_cm": [3505, 3173, 3161, 3155, 3088, 3011, 1443, 1411, 1402, 1395, 1358, 1334, 1278, 1231, 1154, 1120, 1101, 1001, 972, 925, 899, 875, 790, 725, 689, 681, 627, 617, 598, 566, 520, 497, 492, 425, 391, 274, 257, 242, 183, 138, 124, -1422]}, "positions_Å": {"the saddle": "C69 6.72 0.02 13.11; C70 6.72 2.91 13.11; C72 9.23 1.45 13.12; W73 7.50 4.38 14.50; W76 10.15 2.89 14.48; W77 10.08 5.83 14.55; W84 7.55 1.45 14.52; N85 7.93 1.65 16.76; C86 8.53 2.89 16.66; C87 9.97 2.95 16.70; C88 10.64 4.23 16.57; C89 9.91 5.47 16.74; C90 8.48 5.38 16.71; C91 7.77 4.13 16.73; H92 7.00 1.64 17.17; H93 8.49 0.59 16.00; H94 10.49 2.10 17.13; H95 11.69 4.24 16.89; H96 10.38 6.29 17.27; H97 7.93 6.26 17.05; H98 6.78 4.10 17.15", "the path's end": "C69 6.73 0.02 13.12; C70 6.72 2.90 13.12; C72 9.22 1.46 13.14; W73 7.49 4.41 14.49; W75 10.12 -0.03 14.45; W76 10.14 2.88 14.50; W77 10.09 5.85 14.54; W80 7.55 -1.47 14.45; W84 7.53 1.47 14.59; N85 7.66 1.86 16.72; C86 8.35 3.04 16.67; C87 9.80 3.01 16.71; C88 10.54 4.24 16.67; C89 9.89 5.52 16.73; C90 8.46 5.54 16.62; C91 7.68 4.32 16.71; H92 6.73 2.01 17.08; H93 8.44 -0.08 15.41; H94 10.26 2.12 17.13; H95 11.58 4.20 16.99; H96 10.39 6.35 17.23; H97 7.96 6.46 16.92; H98 6.69 4.36 17.13"}}, {"sort": "scission of one of its C–H bonds", "equation": "aniline → C₆H₆N* + H*, by C–H scission", "reacting_bonds": {"where_the_path's_search_began": "at a C bonded to two C and one H, with the molecule's H brought to a W atom bonded to three C and seven W, and its C to a W atom bonded to three C and seven W", "bonds_to_break": ["C88–H95"], "pairs_that_the_search_drew_together": ["H95–W78", "C88–W82"]}, "outcome": "One saddle was found on the path. The product has a lower form, which a learned potential found and DFT relaxed, and the way to it wasn't calculated. The reaction energy is that form's.", "values": [{"quantity": "barrier, from the bound molecule to the highest saddle", "eV": {"r²SCAN+rVV10": 1.21, "optB88-vdW": 1.29, "rev-vdW-DF2": 1.21, "RPBE": 1.29}, "agreement": "The slab's 3 methods with dispersion span 0.08 eV, or 7% of r²SCAN+rVV10's value."}, {"quantity": "energy of the highest saddle, from the reactants apart", "eV": {"r²SCAN+rVV10": -2.1, "optB88-vdW": -1.63, "rev-vdW-DF2": -1.92, "RPBE": 0.15}, "agreement": "The slab's 3 methods with dispersion agree on the sign, and span 0.47 eV, or 22% of r²SCAN+rVV10's value. RPBE, without dispersion, has the opposite sign to r²SCAN+rVV10."}, {"quantity": "reaction energy with all the products on the surface, from the reactants apart", "eV": {"r²SCAN+rVV10": -3.39, "optB88-vdW": -2.88, "rev-vdW-DF2": -3.15, "RPBE": -1.06}, "agreement": "The slab's 3 methods with dispersion agree on the sign, and span 0.51 eV, or 15% of r²SCAN+rVV10's value. RPBE, without dispersion, has the same sign as r²SCAN+rVV10."}], "states": [{"state": "the saddle", "is": "a saddle", "energy_eV": -2.1, "lengths_Å": {"C88–H95": 1.6, "H95–W78": 1.83, "C88–W82": 2.33}, "imaginary_wavenumber_per_cm": 1200, "bonded_neighbours_Å": {"W78": "H95 1.83, C64 2.19, C66 2.20, C63 2.22, C88 2.32", "W82": "C67 2.14, C70 2.14, C66 2.17, C87 2.17, C88 2.33, C86 2.51", "C88": "C87 1.49, C89 1.50, W78 2.32, W82 2.33, W81 2.49", "H95": "W78 1.83"}, "bader_charges_e": {"W78": 0.92, "W82": 1.13, "C88": -0.5, "H95": -0.16, "sum over the atoms from the gas": -1.53}, "work_function_eV": 3.63, "dipole_e_Å": 0.74, "other_bonds_since_the_reactants": "W73–N85, W81–C88, W81–C89, W81–C90, W82–C86, W82–C87 and W84–C91 formed"}, {"state": "the settled product", "bonded_neighbours_Å": {"W78": "H95 1.97, C64 2.20, C66 2.21, C63 2.22, C88 2.25", "W82": "C70 2.15, C66 2.15, C87 2.16, C67 2.16, C88 2.33, C86 2.49", "C88": "C89 1.50, C87 1.50, W78 2.25, W82 2.33, W81 2.42", "H95": "W75 1.96, W76 1.96, W78 1.97"}, "bader_charges_e": {"W78": 1.16, "W82": 1.14, "C88": -0.59, "H95": -0.57}, "work_function_eV": 3.74, "dipole_e_Å": 0.68}]}], "rates": {"about": "Rates are by transition-state theory, from each named method's energies on r²SCAN+rVV10's structures, with a value for each temperature. The spread is the range of the methods' logarithms. rev-vdW-DF2 and optB88-vdW are close kin, so their agreement shows little. Gases are ideal, with their translation, rigid rotation, symmetry number and spin. Calculated vibrations are r²SCAN+rVV10's harmonic ones, of the whole molecule and of the surface's light atoms that it engages. A small imaginary one counts as real, and any under 50 cm⁻¹ is raised to that. Estimated vibrations come from a rule of ours, which turns a gas's rigid motions into soft vibrations and is fitted to calculated ones, so their prefactors are only typical ones. On 919 calculated states, most of them outside that fit, it misses the free energy's thermal part by 12% on average (about 13-fold in a rate at 280 °C), and by far more with bulky ligands, so it's shifted to match a like calculated state where there is one. Every site is taken to cover 0.2 nm², to match the calculated one, to ignore its neighbours and to trap each molecule that strikes it while it's empty. Desorption follows from that by detailed balance. “At once” marks a constant over kT/h, about 10¹³ s⁻¹, where this theory fails and no spread is given. A reaction's rate is how fast an unreacted site is converted for good, if that were its only reaction. A product can fall back until its by-product leaves, or until a further step uses it up, which is assumed to take a second. Only the time that a site spends unreacted is counted, so a rate can exceed that step's. An H atom that splits off an arriving molecule on a metal is assumed not to return. The rate includes the wait for a molecule, so it can't exceed the collisions, and methods that all reach that limit may still differ on the barrier. Tunnelling, other conformers and a weakly bound molecule's free gliding are left out, so the spread isn't the whole error. These are single steps on an ideal face, and not rates of growth.", "celsius": [150, 250, 350, 450], "gas_pressure_Pa": 10, "log10_collisions_with_a_site_per_second": [4.4, 4.4, 4.3, 4.3], "the_whole_molecule": {"vibrations": "calculated", "entropy_of_adsorption_J_per_mol_K_at_250_C_and_1_bar": -216, "desorption": {"log10_prefactor_per_second_at_250_C": 19.4, "arrhenius_activation_energy_eV_at_250_C": {"r²SCAN+rVV10": 3.31, "rev-vdW-DF2": 3.13, "optB88-vdW": 2.91}, "log10_rate_constant_per_second": {"r²SCAN+rVV10": [-20.0, -12.4, -7.3, -3.7], "rev-vdW-DF2": [-17.8, -10.7, -5.9, -2.4], "optB88-vdW": [-15.3, -8.6, -4.2, -0.9], "spread": [4.7, 3.8, 3.1, 2.8]}}, "log10_share_of_sites_taken_if_it_did_not_react": {"r²SCAN+rVV10": [0.0, 0.0, 0.0, 0.0], "rev-vdW-DF2": [0.0, 0.0, 0.0, 0.0], "optB88-vdW": [0.0, 0.0, 0.0, 0.0], "spread": [0.0, 0.0, 0.0, 0.0]}}, "reactions": [{"equation": "aniline → NHPh* + H*, by N–H scission", "note": "By r²SCAN+rVV10 at 150 °C its H could return within a second, so its rate holds only if that H is carried off.", "vibrations": "calculated", "over_its_transition_state_from_the_bound_molecule": {"log10_prefactor_per_second_at_250_C": 13.4, "arrhenius_activation_energy_eV_at_250_C": {"r²SCAN+rVV10": 0.8, "rev-vdW-DF2": 0.74, "optB88-vdW": 0.76}, "log10_rate_constant_per_second": {"r²SCAN+rVV10": [3.9, 5.7, 6.9, 7.9], "rev-vdW-DF2": [4.7, 6.3, 7.5, 8.3], "optB88-vdW": [4.4, 6.1, 7.3, 8.1], "spread": [0.8, 0.6, 0.6, 0.4]}}, "log10_reverse_rate_constant_per_second": {"r²SCAN+rVV10": [0.9, 3.4, 5.0, 6.2], "rev-vdW-DF2": [2.0, 4.2, 5.8, 6.9], "optB88-vdW": [1.3, 3.6, 5.3, 6.4], "spread": [1.1, 0.8, 0.8, 0.7]}, "log10_chance_that_a_colliding_molecule_reacts_before_it_leaves": {"r²SCAN+rVV10": [0.0, 0.0, 0.0, 0.0], "rev-vdW-DF2": [0.0, 0.0, 0.0, 0.0], "optB88-vdW": [0.0, 0.0, 0.0, 0.0], "spread": [0.0, 0.0, 0.0, 0.0]}, "log10_rate_per_site_per_second_if_it_were_the_only_reaction": {"r²SCAN+rVV10": [3.8, 4.4, 4.3, 4.3], "rev-vdW-DF2": [4.2, 4.4, 4.3, 4.3], "optB88-vdW": [4.1, 4.4, 4.3, 4.3], "spread": [0.4, 0.0, 0.0, 0.0]}}, {"equation": "aniline → C₆H₆N* + H*, by C–H scission", "note": "By r²SCAN+rVV10 at 250 °C its H could return within a second, so its rate holds only if that H is carried off.", "vibrations": "calculated and estimated", "over_its_transition_state_from_the_bound_molecule": {"log10_prefactor_per_second_at_250_C": 13.3, "log10_rate_constant_per_second": {"r²SCAN+rVV10": [0.6, 3.0, 4.7, 5.9], "rev-vdW-DF2": [0.5, 3.0, 4.6, 5.9], "optB88-vdW": [-0.4, 2.2, 4.0, 5.3], "spread": [1.0, 0.8, 0.7, 0.6]}}, "log10_rate_per_site_per_second_if_it_were_the_only_reaction": {"r²SCAN+rVV10": [0.6, 3.0, 4.2, 4.3], "rev-vdW-DF2": [0.5, 3.0, 4.2, 4.3], "optB88-vdW": [-0.4, 2.2, 3.9, 4.3], "spread": [1.0, 0.8, 0.3, 0.0]}}]}, "run_times": ["placing of the adsorbate's starts, by geometry alone: 3 s on 4 vCPUs (AMD EPYC).", "relaxations with a learned potential, and not DFT, 2 runs (98 atoms): 2 to 30 s each on one shared H100.", "anneals by molecular dynamics, and relaxations with a learned potential, and not DFT, 3 runs (98 atoms): 35 to 65 s each on one shared H100.", "search for poses with the learned potential PET-MAD-S 1.6.0 and D3 (98 atoms): 1,266 s on 16 vCPUs (AMD EPYC).", "r²SCAN+rVV10 relaxation, with the learned potential PET-MAD choosing the steps, 6 runs (84 to 98 atoms): 163 to 622 s each on 16 vCPUs (AMD EPYC, Intel Xeon).", "r²SCAN+rVV10 single point, with a search for lower electronic states, 10 runs (84 to 98 atoms): 415 to 983 s each on 16 vCPUs (AMD EPYC, Intel Xeon).", "r²SCAN+rVV10 relaxation of a molecule in the DFT code, with the learned potential PET-MAD choosing the steps (14 atoms): 25 s on 8 vCPUs (AMD EPYC).", "r²SCAN+rVV10 single point of a molecule in the DFT code, with a search for lower electronic states (14 atoms): 47 s on 8 vCPUs (AMD EPYC).", "search for the step's paths with the learned potential PET-MAD and D3(BJ), 2 runs (98 atoms): 914 to 2,419 s each on 16 vCPUs (AMD EPYC).", "r²SCAN+rVV10 search for saddles and their ends in the DFT code, with the learned potential PET-MAD choosing the steps, 2 runs (98 atoms): 2,271 to 3,203 s each on 32 vCPUs (Intel Xeon).", "rev-vdW-DF2 single point, with a search for lower electronic states, 3 runs (84 to 98 atoms): 290 to 893 s each on 16 vCPUs (AMD EPYC, Intel Xeon).", "optB88-vdW single point, with a search for lower electronic states, 3 runs (84 to 98 atoms): 238 to 581 s each on 16 vCPUs (AMD EPYC, Intel Xeon).", "RPBE single point, with a search for lower electronic states, 3 runs (84 to 98 atoms): 322 to 829 s each on 16 vCPUs (Intel Xeon).", "rev-vdW-DF2 single point of a molecule in the DFT code, with a search for lower electronic states (14 atoms): 17 s on 8 vCPUs (AMD EPYC).", "optB88-vdW single point of a molecule in the DFT code, with a search for lower electronic states (14 atoms): 16 s on 8 vCPUs (AMD EPYC).", "RPBE single point of a molecule in the DFT code, with a search for lower electronic states (14 atoms): 9 s on 8 vCPUs (AMD EPYC).", "rev-vdW-DF2 single points on 3 structures in the DFT code, with a search for lower electronic states, 2 runs (98 atoms): 740 to 2,127 s each on 16 vCPUs (AMD EPYC, Intel Xeon).", "optB88-vdW single points on 3 structures in the DFT code, with a search for lower electronic states, 2 runs (98 atoms): 809 to 926 s each on 16 vCPUs (AMD EPYC).", "RPBE single points on 3 structures in the DFT code, with a search for lower electronic states, 2 runs (98 atoms): 745 to 1,257 s each on 16 vCPUs (AMD EPYC).", "r²SCAN+rVV10 force constants by finite differences in the DFT code, 4 runs (98 atoms): 2,714 to 11,289 s each on 16 vCPUs (AMD EPYC, Intel Xeon).", "r²SCAN+rVV10 force constants by finite differences in the DFT code (14 atoms): 442 s on 8 vCPUs (AMD EPYC)."]}